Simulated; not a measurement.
{"formula": "PdIn6Ga2O8", "space_group": "Fm-3m", "property": "electric field gradients and quadrupole couplings", "method": {"name": "r²SCAN", "program": "dft", "known_error": "In our tests on 74 crystals, 83 quadrupole couplings of various elements lay typically 10% from the measured ones, and within 25% four times in five, though small ones can be far off."}, "notes": ["The gradients are for atoms at rest. Vzz is the tensor's principal value of largest size. A coupling is the size of eQVzz/h, for the isotope's tabulated quadrupole moment Q (Stone, IAEA, INDC(NDS)-0833, 2021).", "Spin–orbit coupling is left out, which can move the gradients at and beside In. In our tests it moved some heavy elements' by next to nothing, and Bi's in Bi₂Se₃ by over half.", "The remaining notes are on the crystal's structure and ground state.", "The gap of an oxide of Zn, Cd, In or tetravalent Sn in r²SCAN is often half the real one."], "structure": {"cell": {"a": 10.011}, "sites": [["Pd", "4a", 0, 0, 0], ["In", "24e", 0.2525, 0, 0], ["Ga", "8c", 0.25, 0.25, 0.25], ["O", "32f", 0.3587, 0.3587, 0.3587]], "relaxed_in": "r²SCAN", "starting_structure": "a guess, made by putting other elements into another crystal's structure, and relaxing or resizing it with learned potentials"}, "values": {"sites": {"Pd": {"Vzz_1e21_V_per_m2": 0.0}, "In": {"Vzz_1e21_V_per_m2": -13.5, "asymmetry": 0.0, "Vzz_axis": "along ⟨100⟩ (towards a neighbouring Pd)", "isotope": "115In", "quadrupole_coupling_size_MHz": 253, "highest_NQR_line_MHz": 42.1}, "Ga": {"Vzz_1e21_V_per_m2": 0.0}, "O": {"Vzz_1e21_V_per_m2": 5.49, "asymmetry": 0.0, "isotope": "17O", "quadrupole_coupling_size_MHz": 3.4, "highest_NQR_line_MHz": 1.02}}}, "ground_state": {"method": "r²SCAN", "program": "dft", "energy_above_hull_meV_per_atom": 0, "magnetic_order": "none"}, "notes_on_the_results": {"notes": ["Among the atoms of In, Vzz lies along 3 different directions.", "By Löwdin's projections, In's p orbital along the axis of Vzz holds 0.59 electrons, and the two across it 0.39 each on average. These counts move charge from anions to cations, so they compare only between sites with like neighbours, and to about 0.03 electron. In our tests such counts followed large changes of a gradient, but not always those of about 10%."]}, "run_times": {"this_property": ["r²SCAN single point with electric field gradients (17 atoms, 6×6×6 k-mesh): 8 s on 4 vCPUs (AMD EPYC).", "r²SCAN single point (17 atoms, 6×6×6 k-mesh): 11 s on 4 vCPUs (AMD EPYC).", "Together these used 76 vCPU-seconds."]}}